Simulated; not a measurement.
{"reaction": "Zr(nPr)Cl3 → ZrHCl3 + propene", "what": "β-Hydride elimination from nPr in trichloro(propyl)zirconium, in the gas", "ligands": {"nPr": "propyl"}, "about": "Each species is calculated as one uncharged molecule in vacuum, in its lowest form found, whatever its form in a real solid, liquid or vapour. Molecules are chosen to fill series, and some have never been made.", "series": ["β-Hydride elimination from nPr in M(nPr)Cl3, in the gas", "β-Hydride elimination from X in ZrCl3X, in the gas", "β-Hydride elimination from nPr in Zr(nPr)Z3, in the gas"], "method": {"program": "The DFT code, in Gaussian basis sets, with all electrons and scalar relativity (X2C).", "structures": "Shapes, conformers and spins were searched with the learned potential OrbMol-v2. The lowest few of each spin were then relaxed in PBE0-D3(BJ), which also gave the harmonic vibrations. That used x2c-TZVPPall on C and H, and the energies' basis on other atoms.", "energies": "Single points on those structures, each with a search for lower electronic states, in x2c-TZVPPall (quadruple zeta from K on) with added diffuse functions, and with no counterpoise correction. Open shells are unrestricted, and so is a singlet where that lowers it. Each species has the spin that is lowest in ωB97M-V, which is the main method. ωB97M(2) is a double hybrid.", "CCSD(T)": "On restricted Hartree–Fock orbitals, in x2c-TZVPPall, plus MP2's change on going to x2c-QZVPPall with added diffuse functions. Hf to Hg instead have cc-pwCVTZ-PP and cc-pwCVQZ-PP, with core potentials. The valence is correlated, with any shells just under it, and the rest is frozen. It isn't extrapolated to a complete basis.", "thermal_terms": "An ideal gas at 1 bar, of rigid rotors with PBE0-D3(BJ)'s unscaled harmonic vibrations. The entropy of modes under about 100 cm⁻¹ is damped by Grimme's formula. Only one conformer counts, so entropies and free energies of floppy molecules are rough. All the methods share these terms, and the spin–orbit shift.", "charges_and_bond_orders": "Intrinsic charges and spin populations come from the DFT code's own form of intrinsic atomic orbitals, and bond orders are Wiberg–Mayer indices in similar orbitals.", "spin_orbit_coupling": "Its shift is that of self-consistent two-component PBE0, in a triple-zeta basis with spin–orbit core potentials on heavy atoms. A light degenerate radical has its first-order lowering instead, and a free F, Cl or Br atom has its hydride's shift plus that lowering (an atom's from the DFT code's built-in PBE atom)."}, "check_against_measurements": "This kind of step is unchecked, as the check had no such case. On 16 measured enthalpies of reductive elimination (of H2, CH4, SiH4 or a halogen, mostly from groups 13 and 14), ωB97M-V is off by a mean of 11 kJ/mol (3.7%), and passes the marks that were set beforehand.", "check_of_the_search": "Of 139 random reactions that were searched again, with 2.5 times the effort and other random starts, 0 of 263 species and 2 of 32 saddles came out over 4 kJ/mol lower. The largest fall in a barrier was 41 kJ/mol (13%). The reaction enthalpies moved by a mean of 0.1 kJ/mol (0.04%). That leaves out 1 whose repeat hadn't ended.", "products_less_reactants": {"enthalpy_at_298_K_kJ_per_mol": {"ωB97M-V": 129.4, "PBE0-D3(BJ)": 143.8, "r²SCAN-D4": 138.2, "ωB97M(2)": 133.7, "CCSD(T)": 129.7}, "agreement": "The 5 values agree on its sign. They span 14 kJ/mol, or 11% of ωB97M-V's.", "its_parts_kJ_per_mol": {"ωB97M-V electronic energy": 145.2, "spin–orbit shift": 0.0, "PBE0-D3(BJ) zero-point energy": -16.4, "heating to 298 K": 0.6}, "PBE0-D3(BJ)_entropy_at_298_K_J_per_mol_K": 160, "ωB97M-V_Gibbs_energy_at_1_bar_kJ_per_mol": {"298 K": 82, "500 K": 47, "700 K": 13}, "D3(BJ)_dispersion's_part_of_PBE0's_value_kJ_per_mol": 16.2}, "barrier": {"path": "One step, in the reactant's spin, in which a hydrogen moves from the ligand's β carbon to the centre, through a four-membered ring. No other mechanism was searched, and one may be faster.", "search": "It's the lowest found in 16 tries with the learned potential OrbMol-v2, refined in PBE0-D3(BJ). Only the potential's own saddle, which lies close by, was followed downhill to both sides.", "check_against_measurements": "This reaction counts as unchecked, as the check had too few cases like it. A check on 9 measured activation energies (of β-hydride elimination from alkyls of B, Al and Ga, and of the decay of SiH4, Si2H6 and GeH4) missed its marks, as only 5 gave a saddle in PBE0. With ωB97M-V added for such saddles, 9 of the same cases give one, and ωB97M-V is off by a mean of 10 kJ/mol (6.3%), and most on Si2H6, whose saddle lies under its products. Its changes between like molecules are 83% off, and too few are clear for a verdict.", "notes": ["In enthalpy the saddle lies below the separate products, so parting those takes more than this barrier."], "from_the_separate_reactants_to_the_saddle_without_tunnelling": {"enthalpy_at_298_K_kJ_per_mol": {"ωB97M-V": 105.7, "PBE0-D3(BJ)": 109.0, "r²SCAN-D4": 104.8, "ωB97M(2)": 108.9, "CCSD(T)": 107.5}, "agreement": "The 5 values agree on its sign. They span 4 kJ/mol, or 4% of ωB97M-V's.", "its_parts_kJ_per_mol": {"ωB97M-V electronic energy": 117.0, "spin–orbit shift": 0.0, "PBE0-D3(BJ) zero-point energy": -9.7, "heating to 298 K": -1.6}, "PBE0-D3(BJ)_entropy_at_298_K_J_per_mol_K": -12, "ωB97M-V_Gibbs_energy_at_1_bar_kJ_per_mol": {"298 K": 109, "500 K": 111, "700 K": 113}, "D3(BJ)_dispersion's_part_of_PBE0's_value_kJ_per_mol": -0.3}, "saddle_in_PBE0-D3(BJ)": {"imaginary_wavenumber_cm⁻¹": 171, "breaking": [{"bond": "C–H", "length_Å": 1.895, "order": 0.18}, {"bond": "Zr–C", "length_Å": 2.51, "order": 0.34}], "forming": [{"bond": "Zr–H", "length_Å": 1.841, "order": 0.67}], "moving_hydrogen's_intrinsic_charge_e": -0.19, "centre's_intrinsic_charge_e": 1.22, "atoms_Å": "Zr 0.000 0.000 0.000; C 1.688 -1.893 -2.469; C 1.356 -2.135 -1.033; C 2.000 -1.516 -0.002; H 2.449 -2.621 -2.768; H 0.824 -2.025 -3.117; H 2.103 -0.896 -2.625; H -0.374 -1.372 -1.169; H 0.782 -3.030 -0.821; H 1.934 -1.906 1.006; H 2.757 -0.765 -0.201; Cl -2.151 0.689 -0.640; Cl 1.385 1.736 -0.777; Cl -0.201 -0.399 2.307"}}, "rates": {"method": "Transition-state theory for this one path, with no tunnelling or recrossing. It's capped where the step or its reverse would outrun the collisions of hard spheres 5 Å across. It's the forward rate alone, in the high-pressure limit, so a small molecule at a reactor's pressure can be far slower, and a surface far faster. The rates aren't checked against measurements, and an error of 10 kJ/mol changes one 8-fold at 300 °C. The methods share their entropies, whose error can be tenfold too, and isn't in the spread.", "200 °C": {"log10_of_the_rate_per_s": {"ωB97M-V": 0.8, "PBE0-D3(BJ)": 0.4, "r²SCAN-D4": 0.9, "ωB97M(2)": 0.4, "CCSD(T)": 0.6}, "spread_across_methods_in_powers_of_ten": 0.5, "in_ωB97M-V": {"set_by": "the saddle", "ΔH_kJ_per_mol": 105, "log10_of_the_prefactor_of_exp(−ΔH/RT)_per_s": 12.4}}, "300 °C": {"log10_of_the_rate_per_s": {"ωB97M-V": 2.9, "PBE0-D3(BJ)": 2.6, "r²SCAN-D4": 3.0, "ωB97M(2)": 2.6, "CCSD(T)": 2.7}, "spread_across_methods_in_powers_of_ten": 0.4, "in_ωB97M-V": {"set_by": "the saddle", "ΔH_kJ_per_mol": 105, "log10_of_the_prefactor_of_exp(−ΔH/RT)_per_s": 12.4}}, "400 °C": {"log10_of_the_rate_per_s": {"ωB97M-V": 4.4, "PBE0-D3(BJ)": 4.1, "r²SCAN-D4": 4.5, "ωB97M(2)": 4.1, "CCSD(T)": 4.3}, "spread_across_methods_in_powers_of_ten": 0.3, "in_ωB97M-V": {"set_by": "the saddle", "ΔH_kJ_per_mol": 104, "log10_of_the_prefactor_of_exp(−ΔH/RT)_per_s": 12.5}}}, "species": [{"species": "Zr(nPr)Cl3", "name": "trichloro(propyl)zirconium", "formula": "C3H7Cl3Zr", "spin": "singlet", "starts_relaxed": {"by the learned potential": 24, "by DFT, until clearly higher": 3}, "in_PBE0-D3(BJ)": {"bonds_to_the_centre": [{"ligand": "nPr", "count": 1, "distances_Å": {"Zr–C": 2.159}, "bond_order": 0.9, "relaxed_force_constant_N_per_m": 218, "ligand's_intrinsic_charge_e": -0.21}, {"ligand": "Cl", "count": 2, "distances_Å": {"Zr–Cl": 2.344}, "bond_order": 0.99, "relaxed_force_constant_N_per_m": 222, "ligand's_intrinsic_charge_e": -0.36}, {"ligand": "Cl", "count": 1, "distances_Å": {"Zr–Cl": 2.332}, "bond_order": 1.04, "relaxed_force_constant_N_per_m": 233, "ligand's_intrinsic_charge_e": -0.34}], "angles_degrees": {"C–Zr–Cl": [105, 107], "Cl–Zr–Cl": [109, 110, 118]}, "centre's_charge_e": {"intrinsic": 1.28, "Bader": 2.29}, "dipole_moment_D": 2.93, "highest_filled_level_eV": -7.8, "orbital_gap_eV": 5.61, "zero_point_energy_kJ_per_mol": 251.0, "entropy_at_298_K_J_per_mol_K": 450, "strongest_harmonic_infrared_bands_[cm⁻¹,km/mol]": [[385, 64], [406, 120], [469, 56], [553, 42], [2774, 73]], "atoms_Å": "Zr 0.000 0.000 0.000; C 1.771 -2.043 -2.720; C 0.718 -2.046 -1.626; C 1.262 -1.736 -0.232; H 2.511 -2.822 -2.531; H 1.330 -2.218 -3.702; H 2.291 -1.083 -2.751; H -0.065 -1.311 -1.947; H 0.159 -2.984 -1.612; H 1.089 -2.528 0.497; H 2.325 -1.482 -0.240; Cl -2.221 -0.749 -0.017; Cl 0.658 1.534 -1.649; Cl 0.514 0.853 2.109"}}, {"species": "ZrHCl3", "name": "trichlorohydridozirconium", "formula": "HCl3Zr", "spin": "singlet", "starts_relaxed": {"by the learned potential": 16, "by DFT, until clearly higher": 3}, "in_PBE0-D3(BJ)": {"bonds_to_the_centre": [{"ligand": "H", "count": 1, "distances_Å": {"Zr–H": 1.824}, "bond_order": 0.87, "relaxed_force_constant_N_per_m": 175, "ligand's_intrinsic_charge_e": -0.27}, {"ligand": "Cl", "count": 3, "distances_Å": {"Zr–Cl": 2.316}, "bond_order": 1.07, "relaxed_force_constant_N_per_m": 245, "ligand's_intrinsic_charge_e": -0.32}], "angles_degrees": {"Cl–Zr–Cl": [113, 114], "Cl–Zr–H": [105]}, "centre's_charge_e": {"intrinsic": 1.24, "Bader": 2.3}, "dipole_moment_D": 0.15, "highest_filled_level_eV": -9.16, "orbital_gap_eV": 6.48, "zero_point_energy_kJ_per_mol": 25.2, "entropy_at_298_K_J_per_mol_K": 346, "strongest_harmonic_infrared_bands_[cm⁻¹,km/mol]": [[384, 12], [397, 59], [504, 295], [1745, 245]], "atoms_Å": "Zr 0.000 0.000 0.000; H 0.435 -1.769 0.099; Cl 0.145 0.534 -2.249; Cl 1.575 1.089 1.302; Cl -2.151 0.147 0.848"}}, {"species": "propene", "name": "propene", "formula": "C3H6", "smiles": "C=CC", "spin": "singlet"}], "run_times": ["search over shapes, conformers and spins, with the learned potential OrbMol-v2, 3 runs (5 to 14 atoms): 18 to 89 s each on 4 vCPUs (AMD EPYC).", "PBE0-D3(BJ) relaxations and vibrations, in the DFT code (14 atoms): 269 s on 8 vCPUs (AMD EPYC).", "single points in four functionals, with PBE0's charges and bond orders, in the DFT code, 2 runs (14 atoms): 96 to 104 s each on 8 vCPUs (AMD EPYC).", "PBE0-D3(BJ) relaxations and vibrations, in the DFT code, 2 runs (5 to 9 atoms): 12 to 275 s each on 4 vCPUs (AMD EPYC).", "single points in four functionals, with PBE0's charges and bond orders, in the DFT code, 2 runs (5 to 9 atoms): 27 to 81 s each on 4 vCPUs (AMD EPYC).", "PBE0 single points without and with spin–orbit coupling, in the DFT code, 4 runs (5 to 14 atoms): 4 to 23 s each on 4 vCPUs (AMD EPYC).", "CCSD(T) in a triple-zeta basis, and MP2 in a quadruple-zeta one, in the DFT code, 2 runs (14 atoms): 214 to 262 s each on 16 vCPUs (AMD EPYC).", "CCSD(T) in a triple-zeta basis, and MP2 in a quadruple-zeta one, in the DFT code, 2 runs (5 to 9 atoms): 7 to 27 s each on 8 vCPUs (AMD EPYC).", "search for the saddle point, with the learned potential OrbMol-v2 (14 atoms): 111 s on 4 vCPUs (AMD EPYC).", "PBE0-D3(BJ) saddle search and vibrations, in the DFT code (14 atoms): 117 s on 8 vCPUs (AMD EPYC)."]}